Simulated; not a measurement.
{"property": "binding energies and charge levels of a defect pair", "host": "quartz-type GeO₂", "formula": "GeO2", "space_group": "P3_121", "defect": "Al on a site of Ge next to an interstitial H", "symbol": "Al_Ge–H_i", "method": "The defects' values and the gaps are calculated by DFT, and not measured. The main ones are the hybrid HSE06's, with PBE0's and r²SCAN's beside them where those were obtained. The program is the DFT code, a plane-wave PAW code, at 420 eV, with one mean-value k-point in each supercell. In every functional the cell is held at r²SCAN's lattice, and the host's sites and the distances between them are r²SCAN's. At each charge r²SCAN relaxed many starts in the small cell (sites, bonds made or broken, spins and random moves), and the best of those in the main cell. HSE06 then relaxed the best few at the charges that might be stable, with further starts where a carrier might settle on one atom. PBE0, whose gap is wider, relaxed HSE06's lowest states again. Charged cells have Kumagai and Oba's correction (Phys. Rev. B 89, 195205), by our own code, with the static permittivity. Band edges are the perfect crystal's in the same functional, a hybrid's from a coarse mesh plus r²SCAN's change to a fine one, and they aren't shifted to the measured gap. A hybrid's band edges have the atoms where its own relaxed perfect supercell has them. As a check of the size, r²SCAN's lowest structures were relaxed again in the large cell. There is no spin–orbit coupling, dispersion term or vibrational energy. Each run's spin is collinear and fixed. Open shells with no net spin were tried only on dangling bonds in a covalent crystal, or where some moments had turned over by themselves. Holes on separate anions were mostly tried only with parallel spins, so their net spin is undecided.", "known_error": "Against 60 measured levels of pairs, most of them in Si and none a deep one in an oxide, this method's HSE06 missed by 0.09 eV on average and by at most 0.42, so close levels or spins may be in the wrong order, and 14 of the 60 came out metastable or at or beyond a band's edge. Against 18 measured binding energies HSE06 missed by 0.21 eV on average and by at most 0.74, nearly always binding too strongly. Other functionals' values weren't checked against measurements. Levels in wide-gap oxides and nitrides are probably less sure, since they move with the share of exact exchange. The large cell moved about 95% of r²SCAN's levels and bindings by 0.09 eV or less, though it tends to move a layered host's further. Searching 61 defects again, with three times the random moves, found a lower state in HSE06 for 5 of them, by 0.2 to 0.5 eV, and at 7 of 183 stable charges.", "definitions": "The two parts are nearest neighbours of their kinds of site, and an interstitial lies beside its partner or on an atom beside it. A binding energy is the separate parts' energy less the pair's, so it's positive where they attract. At a fixed charge the parts share it in the cheapest way that their counted states allow, which may leave a hole (h⁺) or an electron (e⁻) to the crystal. At a given Fermi level each has its own stable charge, and electrons come and go at that level. A neutral defect is the lowest of its neutral state and its charged ones with their carriers given to the crystal, at the band's edge or self-trapped. Each charge has the lowest sites, shape and spin that were found for it, so a level may join states on unlike sites. Levels are thermodynamic. Stable charges, structures and unlabelled values are HSE06's. A level at or just beyond an edge is of a localised state, and may lie inside the real gap, above all where HSE06's is too narrow. Another functional's values are for the same charges, from its own valence band, and may lie outside its own gap. They're left out where no such state was obtained in it, or its lowest isn't counted. A state isn't counted if a carrier has over 30% of its weight spread on the far half of the atoms, so shallow, hydrogen-like levels are missing, and such a donor or acceptor shows as charged across the gap. Nor is one in which the host breaks down at an extreme charge, by joining its anions with more holes than the parts bring or by further atoms leaving their sites, though most that have a milder charge's shape do count, as do most pairs with v_O at +2. Such states weren't searched in full. A state's energy is its cell's less the perfect cell's, with its electrons exchanged at the valence band's top and no reservoir for its atoms. Its nearest atoms are in Å from its middle. An atom's moment is the spin in its share of the cell, which can be a neighbour's dangling bond's. A small v is a vacancy.", "notes_with_values_in_HSE06_unless_they_name_another_method": ["Some of these results are doubtful; see the notes after them."], "band_gap_eV": {"HSE06": 5.55, "PBE0": 6.29, "r2SCAN": 4.22}, "binding_energies": {"at_fixed_charge": [{"reaction": "Al_Ge(0) + H_i(+1) → Al_Ge–H_i(+1)", "binding_eV": {"HSE06": 0.44, "PBE0": 0.44, "r2SCAN": 0.47, "r2SCAN_in_the_large_cell": 0.46}}, {"reaction": "Al_Ge(-1) + H_i(+1) → Al_Ge–H_i(0)", "binding_eV": {"HSE06": 1.28, "PBE0": 1.29, "r2SCAN": 1.24, "r2SCAN_in_the_large_cell": 1.25}}], "by_fermi_level_in_HSE06": [{"fermi_level": "the host's own trapped hole's", "reaction": "Al_Ge(+1) + H_i(+1) + e⁻ → Al_Ge–H_i(+1)", "binding_eV": {"HSE06": -0.05}}, {"fermi_level": "mid-gap", "reaction": "Al_Ge(-1) + H_i(+1) → Al_Ge–H_i(0)", "binding_eV": {"HSE06": 1.28}}, {"fermi_level": "the conduction band's bottom", "reaction": "Al_Ge(-1) + H_i(-1) → Al_Ge–H_i(0) + 2 e⁻", "binding_eV": {"HSE06": -0.2}}], "between_neutral_defects_in_HSE06": {"binding_eV": {"HSE06": 4.99}, "with_their_carriers_in_the_crystal": []}}, "stable_charges_in_HSE06": [1, 0], "charge_transition_levels": [{"transition": "(+1/0)", "above_valence_band_eV": {"HSE06": 0.62, "PBE0": 1.01, "r2SCAN": 0.06, "r2SCAN_in_the_large_cell": 0.06}, "below_conduction_band_in_HSE06_eV": 4.93}], "levels_at_or_just_beyond_an_edge_in_HSE06": [{"transition": "(0/-2)", "above_valence_band_eV": {"HSE06": 5.63, "PBE0": 6.02, "r2SCAN": 4.63, "r2SCAN_in_the_large_cell": 4.64}, "below_conduction_band_in_HSE06_eV": -0.08, "below_conduction_band_in_PBE0_eV": 0.28}], "parts_alone": {"Al_Ge": {"stable_charges_in_HSE06": [1, 0, -1], "charge_transition_levels": [{"transition": "(+1/0)", "above_valence_band_eV": {"HSE06": 0.53, "PBE0": 0.93, "r2SCAN": -0.09, "r2SCAN_in_the_large_cell": -0.08}, "below_conduction_band_in_HSE06_eV": 5.02}, {"transition": "(0/-1)", "above_valence_band_eV": {"HSE06": 1.47, "PBE0": 1.86, "r2SCAN": 0.84, "r2SCAN_in_the_large_cell": 0.84}, "below_conduction_band_in_HSE06_eV": 4.08}]}, "H_i": {"stable_charges_in_HSE06": [1, -1], "charge_transition_levels": [{"transition": "(+1/-1)", "above_valence_band_eV": {"HSE06": 4.81, "PBE0": 5.2, "r2SCAN": 3.84, "r2SCAN_in_the_large_cell": 3.84}, "below_conduction_band_in_HSE06_eV": 0.74}], "levels_of_metastable_charges_between": [{"transition": "(+1/0)", "above_valence_band_eV": {"HSE06": 5.18, "PBE0": 5.57, "r2SCAN": 4.15, "r2SCAN_in_the_large_cell": 4.14}, "below_conduction_band_in_HSE06_eV": 0.37}, {"transition": "(0/-1)", "above_valence_band_eV": {"HSE06": 4.44, "PBE0": 4.83, "r2SCAN": 3.52, "r2SCAN_in_the_large_cell": 3.53}, "below_conduction_band_in_HSE06_eV": 1.11}]}}, "states": [{"method": "HSE06", "charge": 1, "stable_for_fermi_levels_eV": [0.0, 0.62], "net_spin_μB": 1, "structure": "One Al lies on a 4-fold site of Ge, with 4 O at 1.69 to 1.83 Å. One H lies between the sites, with 1 O at 0.99 Å. Those two atoms are 2.34 Å apart. Its largest moments, in μB, are 0.80 on O and 0.12 on O.", "energy_eV": {"HSE06": 3737.791}, "of_which_Kumagai_Oba_correction_eV": 0.226, "nearest_atoms": ["Al -0.15 1.08 0.42", "H 0.15 -1.08 -0.42", "O -0.64 -0.52 -0.27", "O 1.33 0.78 1.17", "O -0.49 2.24 -0.78", "O -1.26 1.68 1.74", "O 1.87 -1.97 -0.72", "Ge -1.95 -0.93 -1.52"], "next_state_found": {"method": "HSE06", "higher_by_eV": {"HSE06": 0.09}, "net_spin_μB": 1, "structure": "One Al lies on a 4-fold site of Ge, with 4 O at 1.69 to 1.84 Å. One H lies between the sites, with 1 O at 0.98 Å. Those two atoms are 2.38 Å apart. Its largest moments, in μB, are 0.86 on O."}}, {"method": "HSE06", "charge": 0, "stable_for_fermi_levels_eV": [0.62, 5.55], "net_spin_μB": 0, "structure": "One Al lies on a 4-fold site of Ge, with 4 O at 1.71 to 1.90 Å. One H lies between the sites, with 1 O at 0.98 Å. Those two atoms are 2.40 Å apart.", "energy_eV": {"HSE06": 3738.414}, "of_which_Kumagai_Oba_correction_eV": 0, "nearest_atoms": ["Al 0.56 0.90 -0.57", "H -0.56 -0.90 0.57", "O 0.29 -0.45 0.74", "O -0.03 2.34 0.15", "O 2.23 0.96 -0.93", "O -0.33 0.19 -1.85", "O -2.37 -1.92 0.19", "Ge 1.46 -1.65 1.44"], "next_state_found": {"method": "HSE06", "higher_by_eV": {"HSE06": 0.07}, "net_spin_μB": 0, "structure": "One Al lies on a 4-fold site of Ge, with 4 O at 1.71 to 1.89 Å. One H lies between the sites, with 1 O at 0.97 Å. Those two atoms are 2.48 Å apart."}}, {"method": "HSE06", "charge": -1, "stable_for_fermi_levels_eV": null, "net_spin_μB": 1, "structure": "One Al lies between the sites, with 4 O at 1.71 to 1.81 Å. One H lies between the sites, with 1 O at 0.97 Å. A 4-fold site of Ge is empty, 1.19 Å from the Al and 1.49 Å from the H. Those two atoms are 2.58 Å apart. Of the host's other atoms, these have drawn apart: Ge–O from 1.75 to 2.29 Å. Its largest moments, in μB, are 0.45 on Ge and 0.15 on O.", "energy_eV": {"HSE06": 3744.891}, "of_which_Kumagai_Oba_correction_eV": 0.296}, {"method": "HSE06", "charge": -2, "stable_for_fermi_levels_eV": null, "net_spin_μB": 0, "structure": "One O lies between the sites, with 1 H at 0.97 Å and 1 Ge at 1.85 Å. One H lies between the sites, with 1 O at 0.97 Å. One Al lies on a 4-fold site of Ge, with 4 O at 1.73 to 1.77 Å. A 2-fold site of O is empty, 1.45 Å from the O, 2.00 Å from the H and 4.35 Å from the Al. Of the host's other atoms, these have drawn together: Ge–Ge from 3.16 to 2.50 Å.", "energy_eV": {"HSE06": 3749.667}, "of_which_Kumagai_Oba_correction_eV": 1.097}], "search": {"charges_tried": [-4, -3, -2, -1, 0, 1, 2], "r2SCAN_relaxations_in_the_small_cell": 480, "r2SCAN_relaxations_in_the_main_cell": 52, "HSE06_relaxations": 28}, "host_crystal": {"lattice": "relaxed in r²SCAN", "primitive_cell_Å": ["4.9865 0.0000 0.0000", "-2.4932 4.3184 0.0000", "0.0000 0.0000 5.6772"], "atoms_Å": ["Ge 2.2495 0.0000 1.8924", "Ge -1.1247 1.9481 3.7848", "Ge 1.3685 2.3703 0.0000", "O -1.2737 3.0090 2.4028", "O 0.5242 1.7109 4.2952", "O 0.7495 3.9169 0.5104", "O 3.2427 0.4015 3.2744", "O 1.2196 1.3094 1.3820", "O 3.0174 2.6075 5.1668"], "static_permittivity_in_r2SCAN_xx_yy_zz": [5.9, 5.9, 6.0], "supercells": {"small": {"atoms": 72, "nearest_image_Å": 10.3}, "main": {"atoms": 126, "nearest_image_Å": 12.4, "matrix": [[0, 1, -2], [2, -1, 0], [-3, -2, 0]], "k_point": [0.23, 0.353, -0.208]}, "large": {"atoms": 270, "nearest_image_Å": 16}}}, "notes_on_the_results": {"notes_with_values_in_HSE06_unless_they_name_another_method": ["Al_Ge–H_i(-2) has more of the host's atoms off their sites than at 0, so its further carriers may be held by the rearranged host as much as by the defect.", "H_i(-1) has more of the host's atoms off their sites than at +1, so its further carriers may be held by the rearranged host as much as by the defect.", "In HSE06 the host traps a hole by itself, 0.04 eV from the band's edge, so a further one that a defect holds no more than 0.05 eV deeper isn't counted."]}, "run_times": ["search of many r²SCAN relaxations, four at a time, in the small cell, 10 runs (72 to 73 atoms): 772 to 2,139 s each on 16 vCPUs (AMD EPYC).", "r²SCAN relaxation, in the main cell, 53 runs: 32 to 393 s each on 8 vCPUs (AMD EPYC).", "HSE06 band edges, in the primitive cell (9 atoms): 16 s on 32 vCPUs (AMD EPYC).", "r²SCAN band edges, in the primitive cell, 2 runs (9 atoms): 5 to 15 s each on 32 vCPUs (AMD EPYC).", "HSE06 relaxation, in the main cell, 29 runs: 5 to 26 s each on one H100.", "r²SCAN relaxation, in the large cell, 4 runs: 4 to 9 s each on one H100.", "PBE0 relaxation, in the main cell, 4 runs: 6 to 11 s each on one H100.", "PBE0 band edges, in the primitive cell (9 atoms): 15 s on 32 vCPUs (AMD EPYC).", "HSE06 band edges, in the primitive cell (9 atoms): 63 s on 16 vCPUs (Intel Xeon).", "PBE0 band edges, in the primitive cell (9 atoms): 44 s on 16 vCPUs (Intel Xeon)."]}